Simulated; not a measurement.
{"material": "amorphous SiO₂/largely crystalline HfO₂ with an oxide layer of 75% Ba and 25% Yb", "family": "dipole layers between amorphous silica and largely crystalline hafnia", "design": {"dopant": "Yb", "codopant": "Ba", "share": 75}, "added_cations_1e14_per_cm2": {"Ba": 5.44, "Yb": 1.81}, "method": "Learned potentials made this structure. NEP89 quenched the two films, and PET-MAD relaxed them, and then, with every mass set to 25 u, melted the middle of the stack at 5000 K, held it at 3200 K for 4.5 ps, cooled it to 1400 K in 9 ps and then to 100 K, and relaxed it. r²SCAN in VASP at 420 eV (PAW, Γ point, dipole correction) then relaxed it for up to 12 steps, towards 0.12 eV/Å. Atoms tagged 0 stayed where the potentials put them, and those tagged 2 moved as one body. A threshold shift is the vacuum step of a blank, which is the same stack with a layer of HfO₂, less this stack's. The learned potential is poor for open 4f shells, so it melted Lu in place of Yb, and only the DFT relaxation tells the two apart. There Yb is trivalent, with its 4f electrons held in the core, so their levels are left out of the gap. Our DFT code has no PAW file of Eu, Gd or Yb with 4f in the core, so VASP calculated these cells. The undoped ones are our DFT code's.", "check_against_measurements": "This method missed its check: for six elements, differences between mean shifts were 0.32 V off, where 0.25 was allowed and predicting no change gives 0.44. That supports a large change's direction, and not its size. The other quantities are unchecked. No measured shift was compared for Ba. No measured shift was compared for Yb.", "limits": "There is no silicon channel, gate metal or fixed charge, and the layer was put at the interface by hand. The potentials have no explicit long-range electrostatics. PET-MAD's energies favour large dipoles more than r²SCAN's do, so it probably exaggerates differences between layers. The slab's free faces can set its gap. The melt's height is fixed by an assumed volume for each oxide, which the added thickness mostly repeats.", "note": "This is one small glass. Its step scatters from glass to glass by 0.6 to 1.2 V, depending on the layer, so only the mean of many is a prediction. A state's shares are of its weight inside VASP's PAW spheres, and another division would give other shares.", "zero_of_the_shifts": "The blank only adds HfO₂ to HfO₂, which should shift nothing, yet its vacuum step lies 0.26 ± 0.05 V from that of the stack with no layer, for an unknown cause. So the zero of these shifts is unsure by about that much, and those from the blank were mostly more negative than the measured ones.", "threshold_shift_of_all_cells_V": {"mean": -1.179, "standard_error": 0.086, "cells": 127, "mean_from_the_stack_with_no_layer": -0.911}, "r2SCAN": {"vacuum_step_hafnia_less_silica_eV": 0.774, "slab_gap_eV": 3.093, "highest_filled_state_shares": {"Si": 0.0, "O": 0.93, "Hf": 0.07, "Ba": 0.0, "Yb": 0.0}, "lowest_empty_state_shares": {"Si": 0.24, "O": 0.62, "Hf": 0.0, "Ba": 0.12, "Yb": 0.02}, "threshold_shift_V": -3.079, "largest_force_left_eV_per_angstrom": 0.123, "dopants": {"Ba": {"effective_coordination_number": 4.89, "oxygen_bond_angstrom": 2.702, "share_of_its_oxygens_on_Si": 0.63, "share_of_its_oxygens_on_Hf": 0.47}, "Yb": {"effective_coordination_number": 4.64, "oxygen_bond_angstrom": 2.181, "share_of_its_oxygens_on_Si": 0.5, "share_of_its_oxygens_on_Hf": 0.6}}, "Si_O_Si_bridges": 40, "oxygens_on_one_Si": 16, "O_O_bonds": 0}, "structure_from_the_learned_potentials": {"cell_angstrom": [10.5, 10.5, 30.0], "elements": "Si O Si Si Si O O Si O O Si O O O O O Si O Si O O O O Si O Si Si O O O O Si O O O Si Si Si O O O Si Si Si Si O Si O O O O O O Si O O Si O O O O O O O O O Si O O Si O O Hf Hf O O O O Hf O Hf O O O O O O O Hf O O O O Hf Hf O O O Hf Hf O O Hf Hf O O O Hf O O O O O O O Hf Hf O Hf O O O O O O O O Hf O Hf O Hf Hf O O Hf O Hf O Hf O Hf Hf O O Ba Ba Ba O O Ba O O O O Ba O Yb O Ba Yb", "tags": "00010100000110000111010101100011010000111011011010101100001101001110101121222121112211121121222212212221221122112221221111221112121121122122111111111111111111111", "positions_angstrom": [[4.517, 4.554, 6.385], [3.075, 4.313, 7.078], [4.161, 9.939, 6.402], [6.818, 7.318, 13.626], [8.043, 7.101, 6.468], [4.204, 0.383, 10.446], [4.951, 3.144, 5.728], [3.866, 0.668, 8.883], [1.1, 3.578, 8.745], [8.564, 9.489, 8.833], [5.426, 1.963, 6.745], [0.4, 7.377, 13.048], [6.129, 6.494, 14.828], [9.339, 2.092, 8.473], [1.422, 2.11, 6.637], [8.844, 5.83, 5.871], [1.598, 0.598, 7.218], [3.614, 9.793, 12.781], [2.924, 0.082, 14.069], [8.393, 6.99, 13.51], [9.036, 8.365, 6.529], [2.98, 1.664, 13.679], [6.899, 2.22, 7.311], [6.572, 2.753, 14.888], [2.257, 0.732, 8.696], [5.079, 6.816, 11.161], [9.886, 6.361, 13.744], [7.51, 6.721, 7.965], [4.508, 1.939, 8.099], [8.569, 0.456, 6.576], [1.406, 9.989, 14.069], [0.12, 9.755, 15.116], [5.689, 4.797, 7.492], [4.205, 3.535, 11.229], [2.621, 10.382, 6.182], [6.006, 6.187, 8.264], [9.541, 4.578, 6.586], [8.461, 1.982, 7.092], [4.686, 8.346, 10.847], [5.599, 6.079, 9.808], [10.432, 6.287, 10.447], [9.264, 9.726, 7.366], [3.551, 3.037, 14.364], [3.172, 4.518, 11.883], [1.624, 3.633, 7.192], [9.197, 9.826, 14.375], [6.708, 5.606, 16.084], [5.227, 0.574, 5.93], [8.003, 6.348, 16.697], [0.638, 4.596, 6.327], [1.664, 4.568, 11.298], [5.017, 7.252, 7.543], [3.74, 10.206, 15.394], [3.549, 9.491, 11.19], [9.304, 4.631, 8.22], [4.519, 5.859, 5.394], [5.155, 7.275, 5.917], [0.322, 10.137, 7.411], [6.218, 6.651, 12.245], [2.152, 9.002, 10.619], [6.736, 7.377, 5.533], [6.509, 8.88, 13.661], [4.384, 8.617, 5.495], [4.37, 9.854, 8.041], [9.958, 4.958, 12.845], [9.781, 3.66, 10.668], [0.069, 4.971, 11.351], [8.979, 3.137, 6.07], [3.662, 6.115, 11.624], [10.008, 3.449, 9.105], [3.154, 3.118, 15.879], [5.463, 5.306, 17.038], [3.752, 2.928, 23.086], [1.8, 7.138, 20.483], [8.995, 1.517, 22.601], [3.754, 1.555, 24.56], [2.005, 4.045, 22.784], [3.678, 8.065, 20.97], [0.253, 2.931, 23.081], [10.233, 0.254, 19.92], [6.646, 1.001, 18.124], [3.67, 7.529, 16.487], [5.5, 1.517, 22.6], [3.75, 6.815, 24.531], [0.406, 8.356, 15.898], [0.269, 8.308, 20.91], [7.591, 0.12, 19.727], [2.007, 9.302, 22.772], [5.544, 3.806, 20.333], [0.161, 5.146, 17.717], [7.252, 4.376, 24.605], [0.193, 0.58, 16.098], [3.749, 4.373, 24.606], [0.256, 8.185, 23.052], [5.5, 5.524, 24.17], [9.001, 4.043, 22.789], [2.071, 6.99, 18.599], [3.758, 9.611, 24.59], [9.005, 0.261, 24.178], [4.271, 9.33, 17.241], [5.5, 4.043, 22.794], [0.254, 4.376, 24.599], [7.255, 8.182, 23.056], [3.831, 6.151, 17.976], [0.252, 6.815, 24.524], [5.498, 6.77, 22.578], [6.338, 9.816, 16.885], [0.57, 0.136, 18.027], [5.51, 9.3, 22.775], [2.005, 6.775, 22.574], [10.229, 5.901, 15.243], [2.769, 4.372, 18.436], [7.25, 1.557, 24.562], [0.257, 9.613, 24.59], [0.254, 1.556, 24.551], [8.973, 1.973, 20.173], [3.756, 8.183, 23.054], [7.25, 6.816, 24.533], [8.971, 9.076, 19.908], [7.326, 8.148, 20.924], [4.464, 5.591, 19.91], [7.244, 2.808, 20.979], [8.996, 6.772, 22.575], [7.259, 9.612, 24.596], [8.59, 1.825, 18.128], [3.899, 2.894, 20.937], [0.267, 2.754, 20.902], [2.004, 5.524, 24.163], [9.19, 4.0, 19.513], [7.25, 2.929, 23.087], [0.62, 5.508, 20.62], [8.888, 5.636, 20.575], [9.002, 5.523, 24.165], [5.0, 7.886, 18.639], [6.886, 5.509, 20.53], [5.507, 0.261, 24.179], [2.008, 1.519, 22.599], [9.87, 6.921, 17.168], [9.005, 9.3, 22.773], [2.008, 0.261, 24.176], [5.648, 2.841, 18.618], [0.881, 4.006, 19.272], [5.572, 7.205, 20.437], [2.339, 9.842, 18.097], [9.671, 9.046, 18.024], [9.855, 3.277, 16.137], [3.047, 0.373, 20.584], [6.153, 2.18, 11.48], [4.585, 0.572, 18.379], [5.17, 3.082, 14.102], [9.61, 8.746, 11.2], [7.259, 4.159, 15.38], [9.087, 6.99, 19.201], [6.454, 1.735, 16.119], [1.33, 2.101, 18.332], [2.07, 6.894, 9.285], [2.996, 4.34, 13.512], [7.25, 10.334, 14.959], [7.381, 1.851, 13.801], [2.52, 7.203, 14.365], [3.53, 2.508, 17.82]]}, "structure_after_r2SCAN": {"cell_angstrom": [10.5, 10.5, 30.0], "elements": "Si O Si Si Si O O Si O O Si O O O O O Si O Si O O O O Si O Si Si O O O O Si O O O Si Si Si O O O Si Si Si Si O Si O O O O O O Si O O Si O O O O O O O O O Si O O Si O O Hf Hf O O O O Hf O Hf O O O O O O O Hf O O O O Hf Hf O O O Hf Hf O O Hf Hf O O O Hf O O O O O O O Hf Hf O Hf O O O O O O O O Hf O Hf O Hf Hf O O Hf O Hf O Hf O Hf Hf O O Ba Ba Ba O O Ba O O O O Ba O Yb O Ba Yb", "tags": "00010100000110000111010101100011010000111011011010101100001101001110101121222121112211121121222212212221221122112221221111221112121121122122111111111111111111111", "positions_angstrom": [[4.517, 4.554, 6.385], [3.075, 4.313, 7.078], [4.161, 9.939, 6.402], [7.141, 7.653, 13.54], [8.043, 7.101, 6.468], [4.208, 0.401, 10.437], [4.951, 3.144, 5.728], [3.866, 0.668, 8.883], [1.1, 3.578, 8.745], [8.564, 9.489, 8.833], [5.426, 1.963, 6.745], [0.745, 7.415, 12.954], [6.533, 6.852, 14.792], [9.339, 2.092, 8.473], [1.422, 2.11, 6.637], [8.844, 5.83, 5.871], [1.598, 0.598, 7.218], [3.92, 9.803, 12.785], [3.394, 0.18, 14.099], [8.711, 7.283, 13.359], [9.036, 8.365, 6.529], [3.568, 1.737, 13.581], [6.899, 2.22, 7.311], [6.933, 3.067, 14.878], [2.257, 0.732, 8.696], [5.217, 6.901, 11.186], [10.136, 6.517, 13.686], [7.51, 6.721, 7.965], [4.508, 1.939, 8.099], [8.569, 0.456, 6.576], [1.85, 10.2, 14.201], [0.516, 10.034, 15.194], [5.689, 4.797, 7.492], [4.237, 3.58, 11.212], [2.621, 10.382, 6.182], [6.006, 6.187, 8.264], [9.541, 4.578, 6.586], [8.461, 1.982, 7.092], [4.666, 8.35, 10.733], [5.659, 6.109, 9.827], [10.487, 6.326, 10.411], [9.264, 9.726, 7.366], [3.871, 3.138, 14.402], [3.285, 4.587, 11.947], [1.624, 3.633, 7.192], [9.626, 10.158, 14.383], [7.072, 5.894, 16.017], [5.227, 0.574, 5.93], [8.326, 6.604, 16.746], [0.638, 4.596, 6.327], [1.779, 4.727, 11.342], [5.017, 7.252, 7.543], [4.311, 10.414, 15.372], [3.617, 9.52, 11.225], [9.304, 4.631, 8.22], [4.519, 5.859, 5.394], [5.155, 7.275, 5.917], [0.322, 10.137, 7.411], [6.426, 7.003, 12.2], [2.17, 9.097, 10.747], [6.736, 7.377, 5.533], [6.944, 9.24, 13.584], [4.384, 8.617, 5.495], [4.37, 9.854, 8.041], [10.049, 5.076, 12.845], [9.888, 3.698, 10.676], [0.148, 5.036, 11.349], [8.979, 3.137, 6.07], [3.883, 6.15, 11.772], [10.008, 3.449, 9.105], [3.435, 3.076, 15.902], [5.785, 5.507, 16.889], [4.275, 3.277, 23.065], [2.312, 7.499, 20.497], [9.518, 1.866, 22.58], [4.277, 1.905, 24.54], [2.528, 4.395, 22.763], [4.214, 8.38, 20.956], [0.776, 3.28, 23.061], [10.704, 0.599, 19.954], [7.135, 1.33, 18.16], [4.146, 7.848, 16.505], [6.024, 1.866, 22.579], [4.273, 7.165, 24.511], [0.715, 8.577, 15.893], [0.772, 8.649, 20.895], [8.074, 0.452, 19.736], [2.53, 9.652, 22.751], [6.085, 4.137, 20.351], [0.638, 5.54, 17.686], [7.776, 4.726, 24.584], [0.614, 0.832, 16.188], [4.272, 4.723, 24.586], [0.778, 8.535, 23.032], [6.024, 5.873, 24.149], [9.524, 4.392, 22.769], [2.62, 7.315, 18.634], [4.281, 9.961, 24.57], [9.528, 0.61, 24.157], [4.772, 9.623, 17.273], [6.023, 4.393, 22.774], [0.778, 4.725, 24.578], [7.778, 8.532, 23.036], [4.34, 6.482, 18.002], [0.775, 7.165, 24.503], [6.021, 7.12, 22.557], [6.837, 10.143, 16.9], [1.085, 0.478, 18.109], [6.033, 9.65, 22.754], [2.528, 7.125, 22.553], [10.466, 6.146, 15.206], [3.243, 4.717, 18.39], [7.773, 1.907, 24.541], [0.78, 9.963, 24.57], [0.777, 1.906, 24.531], [9.492, 2.324, 20.198], [4.28, 8.532, 23.033], [7.773, 7.165, 24.512], [9.464, 9.416, 19.939], [7.821, 8.497, 20.914], [5.044, 5.89, 19.864], [7.784, 3.161, 20.977], [9.52, 7.121, 22.554], [7.782, 9.962, 24.575], [9.058, 2.166, 18.162], [4.418, 3.24, 20.907], [0.766, 3.135, 20.903], [2.527, 5.873, 24.142], [9.721, 4.347, 19.478], [7.773, 3.279, 23.067], [1.124, 5.87, 20.597], [9.412, 5.95, 20.607], [9.525, 5.873, 24.144], [5.533, 8.194, 18.632], [7.427, 5.834, 20.584], [6.03, 0.611, 24.158], [2.531, 1.869, 22.578], [10.19, 7.225, 17.206], [9.528, 9.65, 22.752], [2.531, 0.611, 24.156], [6.164, 3.16, 18.65], [1.374, 4.369, 19.267], [6.106, 7.507, 20.443], [2.848, 10.174, 18.102], [10.192, 9.366, 18.079], [10.165, 3.577, 16.273], [3.725, 0.678, 20.65], [5.991, 2.019, 11.757], [5.093, 0.883, 18.384], [5.476, 3.409, 14.189], [9.918, 8.918, 11.286], [7.647, 4.49, 15.257], [9.534, 7.305, 19.215], [6.942, 2.091, 16.15], [1.807, 2.438, 18.393], [2.204, 6.881, 9.502], [3.138, 4.359, 13.57], [7.663, 10.655, 14.975], [7.63, 2.098, 13.766], [2.668, 7.227, 14.626], [4.017, 2.828, 17.888]]}, "run_times": ["melt and quench of 2 cells with the learned potential PET-MAD, 64 runs (161 atoms): 2,278 to 5,481 s each on 4 vCPUs (AMD EPYC, Intel Xeon).", "r²SCAN relaxation in VASP, 127 runs (161 atoms): 1,347 to 9,140 s each on 16 vCPUs (AMD EPYC, Intel Xeon).", "HSE06 single point in VASP, 4 runs (161 atoms): 1,898 to 2,344 s each on 16 vCPUs (AMD EPYC)."]}